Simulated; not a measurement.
{"property": "hyperfine couplings of a paramagnetic defect, as ESR and ENDOR would see them", "host": "α-quartz SiO₂", "formula": "SiO2", "defect": "B on a site of Si next to Ga on a site of Si", "symbol": "B_Si–Ga_Si", "charge": -1, "spin_S": "1/2", "method": "Every coupling is calculated by DFT, and not measured, in the plane-wave PAW program VASP 6.6.1 (a patched build), with the tensors as in Szász, Hornos, Marsman and Gali (Phys. Rev. B 88, 075202). Each is under its method's name: the screened hybrid HSE06; DD-PBE0, an unscreened hybrid with a share of 1/ε∞ = 0.417 of exact exchange (with ε∞ from r²SCAN in our DFT code); the meta-GGA r²SCAN; or the GGA PBEsol. With less exact exchange a trapped carrier tends to spread further. The cell has 144 sites, on r²SCAN's lattice from our DFT code, with the Γ point alone, a cutoff of 405 eV and the PAW files B, Ga_d_GW, O and Si_GW. The starting structure and the spin came from an earlier search over sites, shapes and spins, in r²SCAN and HSE06 in our DFT code. HSE06 relaxed it at that spin, aiming at forces under 0.05 eV/Å. Each method was then made self-consistent at that one structure and spin, from HSE06's orbitals. The contact term includes VASP's perturbative term for the core's polarisation at B and O, which VASP finds with a GGA's potential in every method. It leaves out the frozen core's polarisation at Ga and Si. The calculation is scalar-relativistic, with no spin–orbit coupling, and so has no g shift and no orbital term. It has no vibrations either. Nuclear spins, moments and abundances are from EasySpin's table, after Stone (IAEA INDC(NDS)-0658 and 0650).", "lab_check": "For nuclei other than transition-metal guests' own, the method passed its check against 73 measured couplings of 45 centres: HSE06's median error in a coupling's size was 7%, with 65 within 30%. DD-PBE0's was 7%, r²SCAN's 10% and PBEsol's 19%. HSE06's median error in 16 measured quadrupole couplings' sizes was 8%, and 58 of 71 centres had the point group of their source's model. Signs weren't checked, and many of the measured values were read from abstracts or from others' tables. Another 8 measured centres have no finished calculation.", "known_error": "In tests in HSE06 on a few centres, the largest coupling of the atom with the most spin changed by up to 7% in a cell twice as large (5 centres, in SiC, AlN, Si₃N₄ and HfO₂), by up to 3% with a higher cutoff and finer grids (9 centres), and by under 1% when relaxed further (10). In the first two of those tests, weaker couplings changed by up to 11% and 6%. All of those were at the Γ point. For five more centres in smaller cells of InGaZnO₄, In₂O₃ and ZnO, three of them at a mean-value point, the higher cutoff and finer grids changed none by over 4%. In narrower gaps the spin reaches further, and the errors are larger: for Se⁺ in Si, in PBEsol, 512 sites on a mesh changed the nearest Si's coupling by about 20%, and a weaker one by over a factor of two. Each PAW file was tested on a few small radicals or free ions, against all-electron X2C in PySCF in the same functional, with the coupling's operator by our own code. Each isotope below has VASP's error in a for the worst test with s-like spin, and for the worst with pure p or d spin, whose a comes from polarisation alone, where there was such a test. Those errors are percentages of the all-electron HSE06 value, and a positive one lies on the side away from zero. With p or d spin, much of r²SCAN's and PBEsol's difference from HSE06 in a is this error in the core's treatment, so b and the atoms' spins compare the functionals more fairly. The field gradients weren't tested in that way. Quadrupole couplings of B, Zn, Ga, Ge and In may be somewhat off. Searching 61 defects again, with three times the random moves, found a lower state at 7 of their 183 stable charges (4%).", "definitions": "Couplings are for H = S·A·I, with the state's whole spin S, and include the sign of the isotope's magnetic moment. The isotropic part a is the contact term. The axial part b is half of the dipolar principal value of largest size, so an axial tensor has a + 2b along its axis and a − b across it. At g = 2, 28.0 MHz splits a line by 1 mT. Vzz is the electric field gradient's principal value of largest size, and η is |Vxx − Vyy|/|Vzz|. In the methods other than HSE06, b and Vzz are from the principal values whose axes lie nearest to HSE06's. An atom's spin is the net spin, in electrons, of all the space that is nearer to it than to any other atom, so a vacancy's is shared among its neighbours. The parts by angular momentum are those within its PAW sphere, which misses much of a diffuse orbital and can take in some of a neighbour's. Places are in Å from the defect's middle. They and the axes are in the Cartesian frame of the primitive cell below. A small v is a vacancy.", "structure_in_HSE06": {"in_words": "One Ga lies on a 4-fold site of Si, with 4 O at 1.78 to 1.91 Å. One B lies on a 4-fold site of Si, with 4 O at 1.43 to 1.53 Å. Those two atoms are 3.18 Å apart.", "atoms_as_element_x_y_z_spin": ["Ga 0.49 -1.19 -0.93 0.00", "B -0.49 1.19 0.93 -0.01", "O 0.86 1.28 1.37 0.00", "O -0.92 2.39 0.27 0.06", "O -1.36 0.68 1.96 0.07", "O -0.66 0.14 -0.17 0.86", "O 1.53 -1.76 0.40 0.00", "O 1.46 -0.53 -2.27 0.01", "O -0.61 -2.44 -1.59 0.00"]}, "spin_on_all_atoms_by_element": {"HSE06": {"B": -0.01, "Ga": 0.0, "O": 1.02, "Si": 0.0}, "DD-PBE0": {"B": -0.01, "Ga": -0.01, "O": 1.02, "Si": 0.0}, "r²SCAN": {"B": -0.02, "Ga": -0.01, "O": 1.02, "Si": 0.0}, "PBEsol": {"B": -0.01, "Ga": 0.0, "O": 1.01, "Si": 0.0}}, "isotopes": {"⁶⁹Ga": {"I": "3/2", "γ/2π_MHz/T": 10.248, "Q_barn": 0.171, "natural_abundance_percent": 60.108, "tests_on_radicals": {"with s-like spin": {"all_electron_a_in_HSE06_MHz": 1783, "VASP's_error_percent": {"HSE06": -1, "r²SCAN": -3, "PBEsol": 0}}, "with pure p spin": {"all_electron_a_in_HSE06_MHz": -310, "VASP's_error_percent": {"HSE06": 22, "r²SCAN": 31, "PBEsol": 5}}, "VASP's_error_in_b_in_HSE06_percent": -2}}, "¹¹B": {"I": "3/2", "γ/2π_MHz/T": 13.663, "Q_barn": 0.04059, "natural_abundance_percent": 80.1, "tests_on_radicals": {"with s-like spin": {"all_electron_a_in_HSE06_MHz": 375, "VASP's_error_percent": {"HSE06": 1, "r²SCAN": 2, "PBEsol": 4}}, "with pure p spin": {"all_electron_a_in_HSE06_MHz": -22.0, "VASP's_error_percent": {"HSE06": 99, "r²SCAN": -81, "PBEsol": 5}}, "VASP's_error_in_b_in_HSE06_percent": 2}}, "¹⁷O": {"I": "5/2", "γ/2π_MHz/T": -5.774, "Q_barn": -0.0256, "natural_abundance_percent": 0.038, "tests_on_radicals": {"with s-like spin": {"all_electron_a_in_HSE06_MHz": -275, "VASP's_error_percent": {"HSE06": 3, "r²SCAN": 15, "PBEsol": 6}}, "with pure p spin": {"all_electron_a_in_HSE06_MHz": -58.8, "VASP's_error_percent": {"HSE06": 5, "r²SCAN": 69, "PBEsol": 19}}, "VASP's_error_in_b_in_HSE06_percent": 2}}, "²⁹Si": {"I": "1/2", "γ/2π_MHz/T": -8.465, "natural_abundance_percent": 4.6832, "tests_on_radicals": {"with s-like spin": {"all_electron_a_in_HSE06_MHz": -416, "VASP's_error_percent": {"HSE06": 1, "r²SCAN": -5, "PBEsol": 2}}, "with pure p spin": {"all_electron_a_in_HSE06_MHz": -145, "VASP's_error_percent": {"HSE06": 3, "r²SCAN": -15, "PBEsol": 8}}, "VASP's_error_in_b_in_HSE06_percent": -1}}}, "about_the_shells": "No symmetry was imposed on the runs. The approximate point group has those of the crystal's operations that keep the nearby atoms within 0.07 Å (0.2 Å in a flexible network, if its bonds match), and the main spins and their couplings within 15%, in HSE06 or on a mesh if one was run. Spins and tensors are averaged over it, since the supercell and its k-point often have less symmetry than the defect. Where they split like nuclei by more than that, the group found is too low. A shell is the nuclei of one element that lie about as far from the defect's middle and whose principal values match within about 5% of the largest, by symmetry or by chance. Its values are their mean, and its place, neighbours and axis are those of one of them. Only the defect's own atoms, those with the most spin and the most strongly coupled are given, and none that lies nearly as close to the defect's image in the next cell. The values are for one frozen structure, whose spin can be gathered on fewer atoms than ESR finds. A real centre that hops or tunnels between like distortions shows their average, and one on another of the host's sites may differ.", "approximate_point_group": "C1", "shells": [{"nucleus": "⁶⁹Ga", "count": 1, "role": "the defect's own", "place_Å": "0.49 -1.19 -0.93", "from_the_nearest_atom_with_the_most_spin_Å": 1.91, "neighbours": "4 O at 1.78 to 1.91 Å", "spin_on_each_atom": {"HSE06": -0.004, "DD-PBE0": -0.005, "r²SCAN": -0.005, "PBEsol": -0.003}, "spin_in_its_sphere_in_HSE06": {"s": -0.005, "p": -0.01, "d": 0.005}, "isotropic_a_MHz": {"HSE06": -76.5, "DD-PBE0": -77.7, "r²SCAN": -81.7, "PBEsol": -73.8}, "axial_b_MHz": {"HSE06": 1.84, "DD-PBE0": 1.98, "r²SCAN": 1.92, "PBEsol": 1.8}, "principal_values_in_HSE06_MHz": [-79.6, -77.1, -72.8], "axis_of_b_in_HSE06": "-0.56 -0.42 0.71", "quadrupole_coupling_eQVzz/h_MHz": {"HSE06": 29.9, "DD-PBE0": 31.7, "r²SCAN": 27.4, "PBEsol": 24.8}, "η_in_HSE06": 0.31}, {"nucleus": "¹¹B", "count": 1, "role": "the defect's own", "place_Å": "-0.49 1.19 0.93", "from_the_nearest_atom_with_the_most_spin_Å": 1.53, "neighbours": "4 O at 1.43 to 1.53 Å", "spin_on_each_atom": {"HSE06": -0.014, "DD-PBE0": -0.014, "r²SCAN": -0.016, "PBEsol": -0.012}, "spin_in_its_sphere_in_HSE06": {"s": -0.004, "p": -0.013}, "isotropic_a_MHz": {"HSE06": -16.9, "DD-PBE0": -18.0, "r²SCAN": -18.9, "PBEsol": -15.2}, "core's_part_of_a_in_HSE06_MHz": 1.89, "axial_b_MHz": {"HSE06": 3.3, "DD-PBE0": 3.63, "r²SCAN": 2.8, "PBEsol": 2.29}, "principal_values_in_HSE06_MHz": [-21.1, -19.2, -10.3], "axis_of_b_in_HSE06": "0.10 0.69 0.71", "quadrupole_coupling_eQVzz/h_MHz": {"HSE06": 0.98, "DD-PBE0": 1.1, "r²SCAN": 0.89, "PBEsol": 0.65}, "η_in_HSE06": 0.32}, {"nucleus": "¹⁷O", "count": 1, "role": "the one with the most spin in HSE06", "place_Å": "-0.66 0.14 -0.17", "neighbours": "1 B at 1.53 Å and 1 Ga at 1.91 Å", "spin_on_each_atom": {"HSE06": 0.865, "DD-PBE0": 0.921, "r²SCAN": 0.806, "PBEsol": 0.694}, "spin_in_its_sphere_in_HSE06": {"s": 0.013, "p": 0.691}, "isotropic_a_MHz": {"HSE06": -53.5, "DD-PBE0": -68.8, "r²SCAN": -100, "PBEsol": -27.7}, "core's_part_of_a_in_HSE06_MHz": 110, "axial_b_MHz": {"HSE06": -131, "DD-PBE0": -137, "r²SCAN": -123, "PBEsol": -104}, "principal_values_in_HSE06_MHz": [-315, 78.2, 75.9], "axis_of_b_in_HSE06": "-0.31 -0.66 0.68", "quadrupole_coupling_eQVzz/h_MHz": {"HSE06": -13.2, "DD-PBE0": -14.3, "r²SCAN": -12.0, "PBEsol": -9.35}, "η_in_HSE06": 0.69}, {"nucleus": "¹⁷O", "count": 1, "place_Å": "-1.36 0.68 1.96", "from_the_nearest_atom_with_the_most_spin_Å": 2.3, "neighbours": "1 B at 1.44 Å and 1 Si at 1.60 Å", "spin_on_each_atom": {"HSE06": 0.068, "DD-PBE0": 0.044, "r²SCAN": 0.093, "PBEsol": 0.131}, "spin_in_its_sphere_in_HSE06": {"s": 0.003, "p": 0.061}, "isotropic_a_MHz": {"HSE06": -17.3, "DD-PBE0": -18.9, "r²SCAN": -20.5, "PBEsol": -11.5}, "core's_part_of_a_in_HSE06_MHz": 10.0, "axial_b_MHz": {"HSE06": -12.6, "DD-PBE0": -8.7, "r²SCAN": -16.5, "PBEsol": -21.4}, "principal_values_in_HSE06_MHz": [-42.4, -4.98, -4.49], "axis_of_b_in_HSE06": "0.00 0.65 0.76", "quadrupole_coupling_eQVzz/h_MHz": {"HSE06": -5.85, "DD-PBE0": -6.17, "r²SCAN": -5.34, "PBEsol": -4.9}, "η_in_HSE06": 0.17}, {"nucleus": "¹⁷O", "count": 1, "place_Å": "-0.92 2.39 0.27", "from_the_nearest_atom_with_the_most_spin_Å": 2.31, "neighbours": "1 B at 1.44 Å and 1 Si at 1.60 Å", "spin_on_each_atom": {"HSE06": 0.063, "DD-PBE0": 0.043, "r²SCAN": 0.083, "PBEsol": 0.109}, "spin_in_its_sphere_in_HSE06": {"s": 0.001, "p": 0.057}, "isotropic_a_MHz": {"HSE06": -3.65, "DD-PBE0": -5.62, "r²SCAN": -7.0, "PBEsol": -1.3}, "core's_part_of_a_in_HSE06_MHz": 9.65, "axial_b_MHz": {"HSE06": -11.8, "DD-PBE0": -8.56, "r²SCAN": -14.8, "PBEsol": -18.0}, "principal_values_in_HSE06_MHz": [-27.3, 8.42, 7.93], "axis_of_b_in_HSE06": "-0.26 0.76 0.60", "quadrupole_coupling_eQVzz/h_MHz": {"HSE06": -6.01, "DD-PBE0": -6.28, "r²SCAN": -5.57, "PBEsol": -5.32}, "η_in_HSE06": 0.43}, {"nucleus": "²⁹Si", "count": 1, "place_Å": "-1.82 2.99 -0.90", "from_the_nearest_atom_with_the_most_spin_Å": 3.17, "neighbours": "4 O at 1.60 to 1.63 Å", "spin_on_each_atom": {"HSE06": -0.001, "DD-PBE0": -0.001, "r²SCAN": -0.001, "PBEsol": 0.0}, "spin_in_its_sphere_in_HSE06": {"p": -0.001}, "isotropic_a_MHz": {"HSE06": 2.63, "DD-PBE0": 2.27, "r²SCAN": 3.2, "PBEsol": 2.85}, "axial_b_MHz": {"HSE06": -0.47, "DD-PBE0": -0.44, "r²SCAN": -0.5, "PBEsol": -0.54}, "principal_values_in_HSE06_MHz": [3.22, 2.97, 1.69], "axis_of_b_in_HSE06": "-0.41 0.88 -0.24"}, {"nucleus": "²⁹Si", "count": 1, "place_Å": "-2.82 0.86 2.56", "from_the_nearest_atom_with_the_most_spin_Å": 3.56, "neighbours": "4 O at 1.60 to 1.62 Å", "spin_on_each_atom": {"HSE06": 0.001, "DD-PBE0": 0.001, "r²SCAN": 0.001, "PBEsol": 0.002}, "spin_in_its_sphere_in_HSE06": {"d": 0.001}, "isotropic_a_MHz": {"HSE06": 2.27, "DD-PBE0": 0.97, "r²SCAN": 4.2, "PBEsol": 5.73}, "axial_b_MHz": {"HSE06": -0.52, "DD-PBE0": -0.46, "r²SCAN": -0.54, "PBEsol": -0.56}, "principal_values_in_HSE06_MHz": [2.97, 2.62, 1.22], "axis_of_b_in_HSE06": "0.94 0.07 -0.33"}, {"nucleus": "²⁹Si", "count": 1, "place_Å": "1.86 0.85 2.53", "from_the_nearest_atom_with_the_most_spin_Å": 3.77, "neighbours": "4 O at 1.59 to 1.63 Å", "spin_on_each_atom": {"HSE06": 0.0, "DD-PBE0": 0.0, "r²SCAN": 0.0, "PBEsol": 0.0}, "isotropic_a_MHz": {"HSE06": 0.49, "DD-PBE0": 0.37, "r²SCAN": 0.64, "PBEsol": 0.66}, "axial_b_MHz": {"HSE06": -0.28, "DD-PBE0": -0.29, "r²SCAN": -0.27, "PBEsol": -0.27}, "principal_values_in_HSE06_MHz": [0.82, 0.72, -0.07], "axis_of_b_in_HSE06": "0.72 0.19 0.67"}], "agreement_between_methods": {"about": "Each is against HSE06. The overlap is 1 − Σ|s − s′|/Σ(|s| + |s′|) over all atoms, and is 1 where their spins are the same. The counts and the mean are over the shells above that have a principal value of 5 MHz or more in HSE06, and the mean is of the changes' sizes, in the principal value whose axis lies nearest to that of HSE06's largest.", "DD-PBE0": {"overlap_of_the_atoms'_spins": 0.95, "shells_with_the_same_sign_of_a": "5 of 5", "same_strongest_shell": true, "mean_change_in_the_largest_principal_value_percent": 10}, "r²SCAN": {"overlap_of_the_atoms'_spins": 0.94, "shells_with_the_same_sign_of_a": "5 of 5", "same_strongest_shell": true, "mean_change_in_the_largest_principal_value_percent": 17}, "PBEsol": {"overlap_of_the_atoms'_spins": 0.84, "shells_with_the_same_sign_of_a": "5 of 5", "same_strongest_shell": true, "mean_change_in_the_largest_principal_value_percent": 21}}, "host_crystal": {"space_group": "P3_221", "primitive_cell_Å": ["4.9192 0.0000 0.0000", "-2.4596 4.2602 0.0000", "0.0000 0.0000 5.4160"], "supercell_matrix": [[-2, 1, 0], [-2, -3, 0], [2, 1, 2]], "nearest_image_Å": 13}, "run_times": ["a rough start in PBEsol or PBEsol+U, an HSE06 relaxation, and the couplings in HSE06 and then in the three other methods, in VASP (144 atoms): 3,547 s on 16 vCPUs (Intel Xeon)."]}